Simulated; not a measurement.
{"formula": "Ba6Rh2PBr3", "space_group": "C2/m", "property": "relaxed structure and formation energy", "method": {"name": "r²SCAN+rVV10", "program": "dft"}, "notes": ["A learned potential took the relaxation's first steps, and DFT finished it. No distortion of lower symmetry was looked for, except any that an order of spins or orbitals brings, so the crystal may be unstable against one.", "The hull is built from a list of measured and predicted phases of these elements, in the same method. Most of those were relaxed by a learned potential and then loosely by DFT, which in a few left the potential's cell as it was.", "In our tests the cohesive energies of 22 transition metals missed by 0.4 eV per atom on average, and a compound carries its elements' errors in proportion.", "A label such as Ba1 counts that element's sites, in the structure's order.", "Our list of phases has no other structure of this formula, so none was compared.", "In our tests on compounds of Rh, Ir, Pd, Pt or Au with oxygen or a halogen, the gap in r²SCAN+rVV10 was typically 30 to 50% narrower than HSE06's, which may itself be too wide."], "values": {"formation_energy_eV_per_atom": -1.354, "energy_above_hull_meV_per_atom": 0, "cohesive_energy_eV_per_atom": 4.1, "band_gap_eV": 1.12, "gap_is_direct": false, "least_direct_gap_eV": 1.14, "density_g_per_cm3": 5.13, "volume_Å3_per_atom": 35.08, "magnetic_order": "none", "dimensions_of_bonding": 3, "is_polar": false, "nearest_neighbours_Å": {"Ba–Rh": 3.07, "Ba–P": 3.14, "Ba–Br": 3.44}, "neighbours": {"Ba1": "2 Rh at 3.07 Å, 1 P at 3.14 Å and 3 Br (1 at 3.44 and 2 at 3.48 Å)", "Ba2": "2 Rh at 3.07 Å, 1 P at 3.14 Å and 3 Br (1 at 3.45 and 2 at 3.50 Å)", "Rh": "6 Ba at 3.07 Å [octahedron, angles 84 to 94°]", "P": "6 Ba at 3.14 Å [PBa₆ octahedron, angles 85 to 95°]", "Br1": "6 Ba (2 at 3.44 and 4 at 3.50 Å) [BrBa₆ octahedron, angles 81 to 99°]", "Br2": "6 Ba (2 at 3.45, 2 at 3.48 and 2 at 3.50 Å) [BrBa₆ octahedron, angles 81 to 99°]"}, "lowest_mixture_of_other_formulas": [{"formula": "Ba3RhBr2", "space_group": "Immm", "share_of_atoms": 0.375, "formation_energy_eV_per_atom": -1.396, "structure_is_from": "Alexandria"}, {"formula": "Ba2PBr", "space_group": "R-3m", "share_of_atoms": 0.333, "formation_energy_eV_per_atom": -1.852, "structure_is_by_analogy": true}, {"formula": "Ba2Rh2Br", "space_group": "R-3m", "share_of_atoms": 0.208, "formation_energy_eV_per_atom": -0.943, "structure_is_by_analogy": true}, {"formula": "Ba3Rh", "space_group": "C2/m", "share_of_atoms": 0.083, "formation_energy_eV_per_atom": -0.191, "structure_is_by_analogy": true}], "energy_above_that_mixture_meV_per_atom": -1}, "structure": {"cell": {"a": 7.876, "b": 13.642, "c": 8.264, "beta": 108.54}, "sites": [["Ba", "4i", 0.2705, 0, 0.7909], ["Ba", "8j", 0.2398, 0.1701, 0.2092], ["Rh", "4g", 0, 0.3331, 0], ["P", "2a", 0, 0, 0], ["Br", "2d", 0, 0.5, 0.5], ["Br", "4h", 0, 0.1651, 0.5]], "relaxed_in": "r²SCAN+rVV10", "before_relaxation": {"source": "a calculated one from the Alexandria database", "space_group": "C2/m", "cell": {"a": 7.969, "b": 13.805, "c": 8.464, "beta": 108.3}, "sites": [["Ba", "4i", 0.2687, 0, 0.7924], ["Ba", "8j", 0.2381, 0.169, 0.2075], ["Rh", "4g", 0, 0.3333, 0], ["P", "2a", 0, 0, 0], ["Br", "2d", 0, 0.5, 0.5], ["Br", "4h", 0, 0.166, 0.5]]}}, "notes_on_the_results": {"notes": ["Through its 1 P and 3 Br, each Ba shares edges with 5 Ba, and corners with 10 Ba (Ba–P/Br–Ba 81 to 180°). That count leaves out Rh.", "The formation energy is relative to bcc Ba, fcc Rh, black P (measured enthalpies usually start from red P or else from white P, which lies higher) and solid Br₂.", "No moments survive from a start with parallel spins.", "The band gap is indirect, from a point near k = (0.09, 0, −0.29) to the zone-boundary point k = (0, 0, 0.5). At their nearest, the two edges' k-points lie 0.21 Å⁻¹ apart. The least direct gap lies at the zone-boundary point k = (0, 0, 0.5). Here k is in the reciprocal axes of the conventional cell."], "on_the_method": {"known_error": "On compounds with a large volume per atom in our tests, it missed measured formation enthalpies by 0.06 eV per atom and volumes by 1.7% on average. Its competing phases and elements may have used any of our builds. Put on one zero, their energies agreed within 0.13 meV per atom in nine of ten, but about one magnetic run in fifty ended in another state."}}, "run_times": {"relaxation_and_ground_state": ["The learned potential PET-MAD, first guess at the structure, which DFT may not use (12 atoms): 10 s on 4 vCPUs (AMD EPYC).", "r²SCAN+rVV10 single point (12 atoms, 3×3×3 k-mesh, spin-polarised): 30 s on 4 vCPUs (Intel Xeon).", "r²SCAN+rVV10 relaxation, 2 runs (12 atoms): 14 s (3×3×3 k-mesh, 5 steps) and 20 s (100 k-points, 2 steps) on 16 vCPUs (Intel Xeon).", "r²SCAN+rVV10 single point with band energies, 3 runs (12 atoms, 3×3×3 k-mesh): from 9 s (bands at 25 k-points) to 20 s (bands at 80 k-points) on 16 vCPUs (Intel Xeon), summing to 48 s.", "Together these used 25 vCPU-minutes."]}}